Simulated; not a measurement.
{"formula": "C32H28N2O6S2", "space_group": "P-1", "property": "electric field gradients and quadrupole couplings", "method": {"name": "r²SCAN+rVV10", "program": "dft", "known_error": "In our tests on 74 crystals, 83 quadrupole couplings of various elements lay typically 10% from the measured ones, and within 25% four times in five, though small ones can be far off."}, "notes": ["The gradients are for atoms at rest. Vzz is the tensor's principal value of largest size. A coupling is the size of eQVzz/h, for the isotope's tabulated quadrupole moment Q (Stone, IAEA, INDC(NDS)-0833, 2021). A site's number counts its element's sites in the structure's order.", "Our tests had no ²H, and no ¹⁴N in a molecule. Where water or a CH₃, NH₃ or NH₄ group turns, a measured coupling is an average, and can be far smaller.", "The remaining notes are on the crystal's structure and ground state.", "In a crystal of molecules, the gap in r²SCAN+rVV10 was typically 35 to 45% narrower than by G₀W₀ in our tests."], "caution": "Some of these results are doubtful; see the notes after them.", "structure": {"cell": {"a": 7.994, "b": 8.868, "c": 10.65, "alpha": 109.6, "beta": 100.31, "gamma": 103.8}, "sites": [["C", "2i", 0.0284, 0.4179, 0.2454], ["C", "2i", 0.0366, 0.4926, 0.9366], ["C", "2i", 0.0938, 0.5385, 0.1968], ["C", "2i", 0.1191, 0.3501, 0.9048], ["C", "2i", 0.1255, 0.4473, 0.3797], ["C", "2i", 0.1779, 0.6637, 0.9607], ["C", "2i", 0.1861, 0.1105, 0.6482], ["C", "2i", 0.2162, 0.8608, 0.8408], ["C", "2i", 0.2668, 0.5977, 0.4352], ["C", "2i", 0.3137, 0.2381, 0.7862], ["C", "2i", 0.3207, 0.1895, 0.1806], ["C", "2i", 0.3206, 0.1085, 0.272], ["C", "2i", 0.4073, 0.67, 0.5666], ["C", "2i", 0.4083, 0.5905, 0.6605], ["C", "2i", 0.4574, 0.3393, 0.2145], ["C", "2i", 0.4547, 0.1778, 0.3966], ["H", "2i", 0.0562, 0.052, 0.6594], ["H", "2i", 0.0969, 0.3629, 0.4322], ["H", "2i", 0.1273, 0.938, 0.8481], ["H", "2i", 0.1652, 0.1699, 0.5745], ["H", "2i", 0.2146, 0.1373, 0.0841], ["H", "2i", 0.2165, -0.0101, 0.2446], ["H", "2i", 0.2428, 0.0108, 0.6041], ["H", "2i", 0.2523, 0.8368, 0.7436], ["H", "2i", 0.3025, 0.4742, 0.6363], ["H", "2i", 0.338, 0.9274, 0.9273], ["H", "2i", 0.3364, 0.1839, 0.863], ["H", "2i", 0.4431, 0.2982, 0.7763], ["H", "2i", 0.4601, 0.402, 0.1429], ["H", "2i", 0.452, 0.1128, 0.4667], ["O", "2i", 0.0664, 0.2241, 0.9265], ["O", "2i", 0.2457, 0.3776, 0.842], ["O", "2i", 0.3088, 0.7442, 0.0606], ["N", "2i", 0.1295, 0.7032, 0.8489], ["S", "2i", 0.2734, 0.6986, 0.3206]], "relaxed_in": "r²SCAN+rVV10", "starting_structure": "a measured one from the Crystallography Open Database"}, "values": {"sites": {"C1": {"Vzz_1e21_V_per_m2": -2.45, "asymmetry": 0.15}, "C2": {"Vzz_1e21_V_per_m2": -0.45, "asymmetry": 0.84}, "C3": {"Vzz_1e21_V_per_m2": 1.87, "asymmetry": 0.48}, "C4": {"Vzz_1e21_V_per_m2": 3.29, "asymmetry": 0.88}, "C5": {"Vzz_1e21_V_per_m2": 1.18, "asymmetry": 0.37}, "C6": {"Vzz_1e21_V_per_m2": 2.8, "asymmetry": 0.6}, "C7": {"Vzz_1e21_V_per_m2": 0.56, "asymmetry": 0.34}, "C8": {"Vzz_1e21_V_per_m2": 3.49, "asymmetry": 0.11}, "C9": {"Vzz_1e21_V_per_m2": -2.12, "asymmetry": 0.26}, "C10": {"Vzz_1e21_V_per_m2": 5.34, "asymmetry": 0.21}, "C11": {"Vzz_1e21_V_per_m2": 3.1, "asymmetry": 0.03}, "C12": {"Vzz_1e21_V_per_m2": 3.25, "asymmetry": 0.06}, "C13": {"Vzz_1e21_V_per_m2": 2.33, "asymmetry": 0.66}, "C14": {"Vzz_1e21_V_per_m2": 2.52, "asymmetry": 0.23}, "C15": {"Vzz_1e21_V_per_m2": 3.06, "asymmetry": 0.15}, "C16": {"Vzz_1e21_V_per_m2": 2.43, "asymmetry": 0.37}, "H1": {"Vzz_1e21_V_per_m2": 2.8, "asymmetry": 0.02, "isotope": "2H", "quadrupole_coupling_size_MHz": 0.193, "highest_NQR_line_MHz": 0.146}, "H2": {"Vzz_1e21_V_per_m2": 2.98, "asymmetry": 0.09, "isotope": "2H", "quadrupole_coupling_size_MHz": 0.206, "highest_NQR_line_MHz": 0.159}, "H3": {"Vzz_1e21_V_per_m2": 2.67, "asymmetry": 0.07, "isotope": "2H", "quadrupole_coupling_size_MHz": 0.184, "highest_NQR_line_MHz": 0.141}, "H4": {"Vzz_1e21_V_per_m2": 2.82, "asymmetry": 0.03, "isotope": "2H", "quadrupole_coupling_size_MHz": 0.195, "highest_NQR_line_MHz": 0.148}, "H5": {"Vzz_1e21_V_per_m2": 2.87, "asymmetry": 0.05, "isotope": "2H", "quadrupole_coupling_size_MHz": 0.199, "highest_NQR_line_MHz": 0.152}, "H6": {"Vzz_1e21_V_per_m2": 2.87, "asymmetry": 0.06, "isotope": "2H", "quadrupole_coupling_size_MHz": 0.199, "highest_NQR_line_MHz": 0.152}, "H7": {"Vzz_1e21_V_per_m2": 2.78, "asymmetry": 0.02, "isotope": "2H", "quadrupole_coupling_size_MHz": 0.192, "highest_NQR_line_MHz": 0.145}, "H8": {"Vzz_1e21_V_per_m2": 2.74, "asymmetry": 0.08, "isotope": "2H", "quadrupole_coupling_size_MHz": 0.189, "highest_NQR_line_MHz": 0.146}, "H9": {"Vzz_1e21_V_per_m2": 2.92, "asymmetry": 0.08, "isotope": "2H", "quadrupole_coupling_size_MHz": 0.202, "highest_NQR_line_MHz": 0.155}, "H10": {"Vzz_1e21_V_per_m2": 2.76, "asymmetry": 0.07, "isotope": "2H", "quadrupole_coupling_size_MHz": 0.191, "highest_NQR_line_MHz": 0.147}, "H11": {"Vzz_1e21_V_per_m2": 2.73, "asymmetry": 0.1, "isotope": "2H", "quadrupole_coupling_size_MHz": 0.189, "highest_NQR_line_MHz": 0.146}, "H12": {"Vzz_1e21_V_per_m2": 2.71, "asymmetry": 0.1, "isotope": "2H", "quadrupole_coupling_size_MHz": 0.188, "highest_NQR_line_MHz": 0.145}, "H13": {"Vzz_1e21_V_per_m2": 2.89, "asymmetry": 0.06, "isotope": "2H", "quadrupole_coupling_size_MHz": 0.2, "highest_NQR_line_MHz": 0.153}, "H14": {"Vzz_1e21_V_per_m2": 2.88, "asymmetry": 0.08, "isotope": "2H", "quadrupole_coupling_size_MHz": 0.199, "highest_NQR_line_MHz": 0.153}, "O1": {"Vzz_1e21_V_per_m2": -14.2, "asymmetry": 0.03, "isotope": "17O", "quadrupole_coupling_size_MHz": 8.78, "highest_NQR_line_MHz": 2.63}, "O2": {"Vzz_1e21_V_per_m2": 15.1, "asymmetry": 0.34, "isotope": "17O", "quadrupole_coupling_size_MHz": 9.35, "highest_NQR_line_MHz": 2.75}, "O3": {"Vzz_1e21_V_per_m2": -13.2, "asymmetry": 0.21, "isotope": "17O", "quadrupole_coupling_size_MHz": 8.19, "highest_NQR_line_MHz": 2.43}, "N": {"Vzz_1e21_V_per_m2": -8.28, "asymmetry": 0.07, "Vzz_axis": "at 86° to its shortest bond (to C)", "isotope": "14N", "quadrupole_coupling_size_MHz": 4.09, "highest_NQR_line_MHz": 3.14}, "S": {"Vzz_1e21_V_per_m2": 17.5, "asymmetry": 0.61, "isotope": "33S", "quadrupole_coupling_size_MHz": 29.3, "highest_NQR_line_MHz": 15.5}}}, "ground_state": {"method": "r²SCAN+rVV10", "program": "dft", "energy_above_hull_meV_per_atom": 206, "magnetic_order": "none"}, "notes_on_the_results": {"notes": ["By Löwdin's projections, N's p orbital along the axis of Vzz holds 1.55 electrons, and the two across it 1.18 each on average. These counts move charge from anions to cations, so they compare only between sites with like neighbours, and to about 0.03 electron. In our tests such counts followed large changes of a gradient, but not always those of about 10%.", "Where the asymmetry is near 1, Vzz's sign and axis say little.", "The remaining notes are on the crystal's structure and ground state.", "Its volume ends 7% smaller than in the measured structure from which it began. The calculation leaves out thermal and zero-point expansion."]}, "run_times": {"this_property": ["r²SCAN+rVV10 single point with electric field gradients (70 atoms, 72 k-points): 44 s on 16 vCPUs (Intel Xeon).", "r²SCAN+rVV10 single point (70 atoms, 72 k-points): 68 s on 16 vCPUs (Intel Xeon).", "Together these used 30 vCPU-minutes."]}}